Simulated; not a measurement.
{"formula": "Hf3ZrCN3", "space_group": "Pm-3m", "property": "Bader charges", "method": {"name": "r²SCAN, with Bader's analysis of the density", "program": "our DFT code", "known_error": "In our tests on over 100 crystals, our DFT code's and VASP's mean charges of an element differed by 0.01 e in the median, and by about 0.3 e at most, in perchlorates, where our DFT code's match a calculation with all the electrons."}, "notes": ["A Bader charge is not an oxidation state: in a salt it's usually smaller, and in an alloy it also counts how the atoms share the space.", "Our own script averages the atoms' charges, and gives any maximum of the density on a bond between two like atoms of a non-metal or metalloid to those atoms.", "Electrons between the atoms, as in an electride, count as an atom's unless the density has a maximum there.", "The values leave out spin–orbit coupling."], "structure": {"cell": {"a": 4.569}, "sites": [["Hf", "3c", 0, 0.5, 0.5], ["Zr", "1a", 0, 0, 0], ["C", "1b", 0.5, 0.5, 0.5], ["N", "3d", 0.5, 0, 0]], "relaxed_in": "r²SCAN", "starting_structure": "a calculated one, made by putting other elements into a structure from the Materials Project or the Crystallography Open Database and relaxing it with the learned potential PET-OMat"}, "values": {"mean_charges_e": {"Hf": 2.06, "Zr": 2.0, "C": -2.23, "N": -1.98}, "mean_basin_volumes_Å3": {"Hf": 11.1, "Zr": 11.3, "C": 13.8, "N": 12.3}}, "ground_state": {"method": "r²SCAN", "program": "our DFT code", "energy_above_hull_meV_per_atom": 25, "magnetic_order": "none"}, "run_times": {"this_property": ["Our DFT code, r²SCAN single point with Bader charges (8 atoms, 11×11×11 k-mesh): 12 s on 4 vCPUs (AMD EPYC)."]}}